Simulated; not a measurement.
{"formula": "YI2F", "space_group": "Immm", "property": "effective masses", "method": {"name": "r²SCAN+rVV10 without spin–orbit coupling or phonons, as the bare bands' conductivity masses, averaged over each edge's carriers at 300 K", "program": "The DFT code and BoltzTraP2 26.3.1", "known_error": "In our tests against HSE06 with spin–orbit coupling, r²SCAN's mean masses were 8% off for the electrons of 12 semiconductors and 13% off for the holes of nine, which were mostly too light."}, "notes": ["The layers lie in the ab plane.", "A carrier's mass is the harmonic mean over directions.", "The distance to the next band is the least at one k-point, among the states within 0.1 eV of the edge.", "Spin–orbit coupling on its heavy atoms can change the masses markedly.", "Coordinates of k are in the reciprocal axes of the conventional cell.", "The remaining notes are on the crystal's structure and ground state.", "The gap of a halide in r²SCAN+rVV10 is typically 25 to 35% too narrow, by our tests.", "With spin–orbit coupling a gap in r²SCAN+rVV10 is usually too narrow, so it needn't be nearer the real one than the gap without."], "caution": "Some of these results are doubtful; see the notes after them.", "structure": {"cell": {"a": 4.318, "b": 4.319, "c": 14.493}, "sites": [["Y", "2a", 0, 0, 0], ["I", "4j", 0.5, 0, 0.1472], ["F", "2d", 0.5, 0, 0.5]], "relaxed_in": "r²SCAN+rVV10", "starting_structure": "a calculated one from the Alexandria database"}, "values": {"electron_mass_mₑ": 0.69, "electron_masses_by_direction_mₑ": {"along a": 0.29, "along c": 1.8, "along b": 3.2}, "electron_mass_within_layers_mₑ": 0.53, "electron_density_of_states_mass_mₑ": 1.1, "effective_density_of_conduction_states_at_300_K_per_cm3": 2.9e+19, "conduction_bottom_at": "zone-boundary point k = (0, 0, 1)", "distance_to_the_next_conduction_band_eV": 1.53, "hole_mass_mₑ": 1.2, "hole_masses_by_direction_mₑ": {"along b": 0.54, "along a": 2.5, "along c": 3.9}, "hole_mass_within_layers_mₑ": 0.89, "hole_density_of_states_mass_mₑ": 2.5, "effective_density_of_valence_states_at_300_K_per_cm3": 9.7e+19, "valence_top_at": "near k = (0.41, 0, 1)", "distance_to_the_next_valence_band_eV": 0.27}, "ground_state": {"method": "r²SCAN+rVV10", "program": "dft", "energy_above_hull_meV_per_atom": 46, "magnetic_order": "none"}, "notes_on_the_results": {"notes": ["With spin–orbit coupling the valence top is at Γ, so the holes' masses may differ from these."]}, "run_times": {"this_property": ["r²SCAN+rVV10 single point with band energies, 5 runs (4 atoms, 64 k-points): from 5 s (bands at 1 k-point) to 18 s (bands at 273 k-points) on 4 vCPUs (Intel Xeon), summing to 52 s.", "r²SCAN+rVV10 single point with band energies, 2 runs (4 atoms, 64 k-points, bands at 320 k-points): 8 to 9 s each on 16 vCPUs (Intel Xeon).", "BoltzTraP2, band interpolation and Boltzmann transport (4 atoms, 3 bands, 748 irreducible k-points): 33 s on 4 vCPUs (AMD EPYC).", "Together these used 10 vCPU-minutes."]}}